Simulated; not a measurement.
{"formula": "BaSn2O2(OH)2", "space_group": "P2_1/m", "property": "point defect", "of": {"defect": "O vacancy", "site": ["O", "4f", 0.1466, 0.5013, 0.7247]}, "method": {"name": "r²SCAN+rVV10 supercell at one k-point, searched from several starting structures in PBEsol, corrected for its size, and set against HSE06's band edges", "program": "VASP 6.6.1, with our DFT code for the band edges and the permittivity, and pydefect 0.10.1 for the correction", "known_error": "Seven anion vacancies' levels were 0.6 eV from measured ones on average; formation energies were 0.5 eV off for Schottky and Frenkel pairs, nearly all in halides, and a like calculation of neutral oxygen vacancies was 0.8 eV off."}, "notes": ["Charges from +4 to 0 were calculated, in a supercell of 72 atoms whose images lie 10.3 Å apart. There, at one mean-value k-point, away from Γ, VASP relaxed 16 defect structures with PBEsol, and then, with r²SCAN+rVV10, the best at each charge that the defect held. A relaxation stops, often at its first step in the second functional, once it is predicted to gain under 4 meV more in the first or 8 meV in the second, and that gain is counted. One that runs out of steps may have up to 50 meV left. The size correction (after Kumagai and Oba) uses a static permittivity of 7.1 to 15.0 by axis. Of three sites it is on the one that is lowest at a charge of +2, by 0.50 and 1.36 eV in PBEsol. Its other charges were started only there, and on another site its levels may differ. Of the four sites that O has, only three were calculated.", "The remaining notes are on the crystal's structure and ground state.", "The gap in r²SCAN+rVV10 is typically 20 to 30% too narrow, by our tests."], "caution": "Some of these results are doubtful; see the notes after them.", "structure": {"cell": {"a": 7.181, "b": 5.731, "c": 7.514, "beta": 108.46}, "sites": [["Ba", "2e", 0.191, 0.25, 0.4351], ["Sn", "2e", 0.0873, 0.25, 0.8927], ["Sn", "2e", 0.6475, 0.25, 0.1425], ["O", "2e", 0.5289, 0.25, 0.3593], ["O", "2e", 0.7942, 0.25, 0.7081], ["O", "4f", 0.1466, 0.5013, 0.7247], ["H", "2e", 0.6348, 0.25, 0.4805], ["H", "2e", 0.7042, 0.25, 0.7808]], "relaxed_in": "r²SCAN+rVV10", "starting_structure": "a measured one from the Crystallography Open Database"}, "values": {"host_band_gap_eV": 2.65, "stable_charges": [2, 1, 0], "further_charges_may_be_stable": true, "transition_levels": [{"charges": "+2/+1", "above_valence_band_eV": 0.56, "below_conduction_band_eV": 2.09}, {"charges": "+1/0", "above_valence_band_eV": 1.14, "below_conduction_band_eV": 1.51}], "formation_energy_with_fermi_level_at_valence_band_top_eV": {"+2": -0.27, "+1": 0.29, "0": 1.43}, "formation_energy_with_fermi_level_in_mid_gap_eV": 1.43, "growth_for_these_energies": {"chemical_potentials_from_elements_at_0_K_eV": {"O": -2.93}, "in_equilibrium_with": ["the phases into which the crystal would decompose, in its place", "elemental Sn", "solid BaSnO₃", "solid BaSn(OH)₆ from the Materials Project", "solid SnO₂ from the Materials Project"]}, "unpaired_electrons": {"+2": 0, "+1": 1, "0": 0}, "capture_of_a_carrier": {"charge_before": 1, "captures": "electron", "zero_phonon_line_eV": 1.51, "relaxation_energy_eV": 0.46, "mean_phonon_energy_meV": 54, "huang_rhys_factor": null, "classical_barrier_to_nonradiative_capture_eV": 0.6, "emission_peak_if_radiative_eV": 1.05, "emission_width_at_300_K_eV": 0.42}}, "ground_state": {"method": "r²SCAN+rVV10", "program": "our DFT code", "energy_above_hull_meV_per_atom": 30, "magnetic_order": "none"}, "notes_on_the_results": {"notes": ["Aligned by the mean electrostatic potential, HSE06's valence-band top lies 0.28 eV below r²SCAN+rVV10's, and its conduction-band bottom 0.19 eV above r²SCAN+rVV10's, whose gap is 2.19 eV with the supercell's settings. These values leave out spin–orbit coupling, which hardly changes the ground state's gap. Unless it is said below, a deep level stays put while those edges move, so its depth changes by that edge's shift.", "At a charge of +2, its 2 nearest Sn (at first 2.06 Å away) move about 0.35 Å outwards. At a charge of +1, with one unpaired electron and 58% of the atoms' spin on two Sn, its 2 nearest Sn (at first 2.06 Å away) move about 0.05 Å inwards. At a charge of 0, its 2 nearest Sn (at first 2.06 Å away) move about 0.15 Å inwards.", "By these energies the crystal can't form from H₂ and O₂ at 1000 K and 1 bar (−0.71 eV for H and −1.10 eV for O), so, of the growths that its competing phases allow, the one that needs the least of those gases is taken, whether or not it is the best. These energies put the crystal 30 meV per atom above its competing phases of other formulas, which is within the functional's error, so it is taken as level with them, which narrows the chemical potentials' range or fixes them.", "At a charge of +1 the defect can capture an electron from the conduction-band bottom, which frees 1.51 eV. The atoms then move, by 4.2 amu^½ Å in mass-weighted distance, and give 0.46 eV to phonons, so the emission peaks at 1.05 eV. Of that relaxation, 0.22 eV is the correction for the cell's size, mostly for the ions' polarisation beyond it. The motion and its forces are only those within the cell. By the forces that set off that motion, the phonons' mean energy is 54 meV, and so the Huang–Rhys factor is 8.5. That makes the band 0.37 eV wide at half its height in the cold, and 0.42 eV at 300 K. The two states' parabolas cross 0.60 eV up, which is the classical barrier to capture without light. Any error in HSE06's gap passes into these energies. Stiff modes rule the phonons' mean energy, and far softer ones the atoms' motion, so that Huang–Rhys factor can't be trusted. In our tests in GaN, this method's emission peaks were 0.15 to 0.9 eV too low.", "No run was made at a negative charge, since the search stops where PBEsol shows no level of the defect's own for more electrons, so such a state isn't ruled out.", "With the Fermi level less than 0.14 eV above the valence-band top its energy is below zero, so it would form until it had pushed the Fermi level back.", "HSE06 often makes so wide a gap too narrow, by a few tenths of an eV or, in the widest, by over 2 eV, so levels may lie further from one edge or both than is given, and one just inside the true gap may be missed. The edges' error also passes into the formation energies of charged states, and of those with a shallow or localised carrier.", "The remaining notes are on the crystal's structure and ground state.", "The crystal's relaxation began in space group P2_1 with 18 atoms in the primitive cell, and ended within 0.03 Å of the higher symmetry of space group P2_1/m."]}, "run_times": {"this_property": ["Our DFT code, r²SCAN single point (18 atoms, 36 k-points): 29 s on 4 vCPUs (AMD EPYC).", "Our DFT code, r²SCAN single point (18 atoms, 150 k-points): 12 s on 16 vCPUs (AMD EPYC).", "Our DFT code, r²SCAN single point with band energies, 2 runs (18 atoms, 36 k-points): 11 s (bands at 47 k-points) and 18 s (bands at 93 k-points) on 16 vCPUs (AMD EPYC).", "Our DFT code, r²SCAN single point with band energies (18 atoms, 36 k-points, bands at 27 k-points): 45 s on 4 vCPUs (AMD EPYC).", "Our DFT code, HSE06 single point with band energies (18 atoms, 36 k-points, bands at 2 k-points): 88 s on 16 vCPUs (AMD EPYC).", "Our DFT code, r²SCAN single point with band energies (18 atoms, 64 k-points, bands at 4 k-points): 38 s on 4 vCPUs (Intel Xeon).", "Our DFT code, r²SCAN DFPT Γ-point phonons, permittivity and Born charges with their ground state (18 atoms, 60 k-points, further k-points of its own for the field's response): 46 s on 16 vCPUs (AMD EPYC).", "pydefect, finite-size charge corrections, 16 runs: 1 to 4 s each on 4 vCPUs, summing to 36 s.", "Its runs, timed or not, include those on the perfect crystal, and any on an element, but not those behind its hull of competing phases."]}}